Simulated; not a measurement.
{"formula": "EuHCl", "space_group": "P4/nmm", "property": "magnetic ordering temperature, exchange couplings and magnons", "method": {"name": "r²SCAN+U (U = 5.4 eV on Eu) linear response, with a classical Monte Carlo", "program": "The DFT code and UppASD 6.0.2", "known_error": "It gave 0.5 to 2.9 times the measured one, and came within a quarter for none."}, "notes": ["These values belong to the calculated collinear order, which may well not be the real one, and another order would have others.", "The spins are turned slightly, with all the electrons free to relax, and the energy is mapped on E = −Σ J e·e over pairs of unit vectors, so a positive J favours parallel spins.", "The model leaves out anisotropy, which can hold a collinear order against a small gain.", "The Curie–Weiss temperature is much rougher than an ordering temperature, and can have the wrong sign where couplings compete.", "A coupling's neighbours are the number of such pairs that an atom of its first site has, on average.", "With the same couplings, quantum spins S would have mean-field and Curie–Weiss temperatures (S + 1)/S times as large as these classical ones.", "The model leaves out the spins' dipolar energy, which matters where they order at a few kelvin.", "With a U the couplings and magnons may still be too strong. Classical spins order too low, which can hide that in the temperature.", "The remaining notes are on the crystal's structure and ground state.", "r²SCAN can make the volume of a compound of divalent Eu 5% too small.", "r²SCAN puts europium's filled 4f states too high, so the real gap may be much wider than r²SCAN's.", "r²SCAN can choose the wrong magnetic order, or give one to a crystal that really has none."], "caution": "Some of these results are doubtful; see the notes after them.", "structure": {"origin_choice": 2, "cell": {"a": 4.013, "c": 6.926}, "sites": [["Eu", "2c", 0.25, 0.25, 0.201], ["H", "2a", 0.75, 0.25, 0], ["Cl", "2c", 0.25, 0.25, 0.6491]], "relaxed_in": "r²SCAN", "starting_structure": "a calculated one from the Materials Project"}, "values": {"curie_temperature_K": null, "mean_field_temperature_K": null, "curie_weiss_temperature_K": -5.0, "model_keeps_the_order": false, "magnon_bandwidth_meV": null, "mean_spins_with_what_they_induce_μB": {"Eu": 7.0}, "chief_couplings": [{"pair": "Eu–Eu", "distance_Å": 3.98, "neighbours": 4, "J_meV": -0.29}, {"pair": "Eu–Eu", "distance_Å": 4.01, "neighbours": 4, "J_meV": -0.19}, {"pair": "Eu–Eu", "distance_Å": 5.02, "neighbours": 4, "J_meV": 0.14}, {"pair": "Eu–Eu", "distance_Å": 5.68, "neighbours": 4, "J_meV": 0.02}, {"pair": "Eu–Eu", "distance_Å": 6.93, "neighbours": 2, "J_meV": 0.09}, {"pair": "Eu–Eu", "distance_Å": 6.93, "neighbours": 8, "J_meV": -0.02}]}, "ground_state": {"method": "r²SCAN", "program": "dft", "energy_above_hull_meV_per_atom": 0, "magnetic_order": "ferromagnetic"}, "notes_on_the_results": {"notes": ["Europium's couplings are weak, so they can be sensitive to the PAW data, to the U, and to the orbitals on which that acts, which here are orthogonalised pseudo-atomic ones.", "In this calculation it is an insulator.", "All of one atom's couplings add up to: Eu −1.29 meV. The model fades them out between 7 and 14 Å, and each sum is of the faded ones, though the chief couplings are given whole.", "Cooled in UppASD, the model ends in another collinear order, 1.2 meV per spin below this order. In that state the Eu–Eu pairs at 3.98 Å that are parallel in this order have a mean cosine of −1.00, and the Eu–Eu pairs at 6.93 Å that are parallel in this order have a mean cosine of −1.00.", "In a classical Monte Carlo (UppASD) the cooled state orders at 2.3 K, against 4.0 K in mean field. Since that state isn't the collinear order that was calculated, neither of its temperatures is given as a value. Couplings from small turns may not hold so far from the calculated order, so they suggest only that turning some spins would lower it.", "The response is on a k-mesh of 245 points, with a smearing of 0.05 eV."]}, "run_times": {"this_property": ["r²SCAN+U single point (6 atoms, 128 k-points, spin-polarised, light settings): 4 s on 4 vCPUs (AMD EPYC).", "r²SCAN+U single point with exchange couplings (6 atoms, 245 k-points, spin-polarised): 8.4 min on 4 vCPUs (Intel Xeon).", "UppASD, classical Heisenberg Monte Carlo temperature scan with the model's ground state (2 spins and 192 couplings per cell, supercells of some thousands of spins): 2.1 min on 2 vCPUs (AMD EPYC).", "Together these used 38 vCPU-minutes."]}}